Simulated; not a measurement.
{"formula": "Ti3Rh2In3", "space_group": "P-62m", "property": "surface energy and work function", "of": {"face": "(1 0 -1 0)", "termination": "half a plane of TiIn, with In at 1.49 Å beneath it as cut"}, "method": {"name": "r²SCAN on a slab", "program": "dft", "known_error": "In our r²SCAN tests, work functions were 0.2 eV too low on average and up to 0.7 (37 faces of 16 crystals), and five elements' mean surface energies within 21% of measurement; compounds' are untested."}, "notes": ["The surface stress is rough: in our test on one face of a metal, it went from 0.8 to 1.9 N/m with the mesh and the thickness.", "The cut leaves half of one plane on each side, and a face that ends in a whole plane can have very different values.", "The cut breaks 17.9 Ti–In (3.06 Å), 9.0 In–In (2.98 Å), 9.0 Ti–Rh (2.67 Å) and 4.5 Rh–In (2.84 Å) bonds per nm², for the two new faces together.", "The slab is bare and stoichiometric. A learned potential (PET-OMat) chose its cut and starting positions, from which r²SCAN relaxed it. A reconstruction may have been missed, and no other thickness was tried."], "values": {"surface_energy_J_per_m2": 1.49, "work_function_eV": 4.27, "tensile_surface_stress_averaged_over_directions_N_per_m": 1.5, "outer_atoms_move_out_from_slab_middle_A": {"Ti": -0.47, "In": 0.05}}, "structure": {"cell": {"a": 7.276, "c": 3.069}, "sites": [["Ti", "3f", 0.4189, 0, 0], ["Rh", "2d", "1/3", "2/3", 0.5], ["In", "3g", 0.7635, 0, 0.5]], "relaxed_in": "r²SCAN", "starting_structure": "a calculated one from the Materials Project", "slab": {"atoms": 32, "thickness_A": 12.6, "surface_cell": {"a": 3.07, "b": 14.55, "gamma": 90.0}}}, "ground_state": {"method": "r²SCAN", "program": "dft", "energy_above_hull_meV_per_atom": 0, "magnetic_order": "none"}, "notes_on_the_results": {"notes": ["Another cut of this face gives 1.52 J/m², as the mean of its two sides."]}, "run_times": {"this_property": ["The learned potential PET-OMat, first guess at the structure, which DFT may not use (8 atoms): 9 s on 4 vCPUs (Intel Xeon).", "The learned potential PET-OMat, screening and relaxations of candidate slabs, 3 runs (at most 112 atoms): from 39 s (1 face) to 3.2 min (8 faces) on 16 vCPUs (AMD EPYC), summing to 4.6 min.", "r²SCAN relaxation in a fixed cell, 3 runs (cell with vacuum): from 57 s (24 atoms, 36 k-points, 4 steps) to 2.8 min (32 atoms, 36 k-points, 5 steps) on 4 vCPUs (Intel Xeon 6975P-C), summing to 5.5 min.", "r²SCAN single point, 6 runs: from 58 s (8 atoms, 1,584 k-points) to 4.0 min (24 atoms, 90 k-points, cell with vacuum) on 4 vCPUs, summing to 13 min.", "r²SCAN relaxation in a fixed cell, 2 runs (cell with vacuum): 28 s (32 atoms, 25 k-points, 4 steps) and 2.2 min (64 atoms, 15 k-points, 5 steps) on 16 vCPUs (AMD EPYC).", "r²SCAN single point, 3 runs: from 30 s (32 atoms, 64 k-points, cell with vacuum) to 2.8 min (64 atoms, 40 k-points, cell with vacuum) on 16 vCPUs (AMD EPYC), summing to 4.2 min.", "r²SCAN single point (8 atoms, 1,408 k-points): 31 s on 4 vCPUs (AMD EPYC).", "Together these used 4.4 vCPU-hours.", "These runs were for 5 cuts of its faces together."]}}